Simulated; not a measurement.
{"material": "amorphous Mg₀.₆Si₀.₄O₁.₀₂N₀.₂₅ on 4H-SiC", "family": "amorphous insulators on GaN and silicon carbide", "design": {"channel": "4H-SiC", "host": "Mg", "guest": "Si", "share": 0.4, "nitrogen": 0.2}, "what": "one periodic stack of amorphous Mg₀.₆Si₀.₄O₁.₀₂N₀.₂₅ and 4H-SiC(0001), with two interfaces", "formula": "Mg32C120H24N16O62Si141", "method": "Quenched from the melt with the learned potential PET-MAD, and partly relaxed in r²SCAN with the channel's inner planes held. The barriers use this stack's line-up, HSE06 edges for the channel, and dielectric-dependent PBE0 edges for the vibrating glass. The channel is two mirrored halves, whose backs are capped with hydrogen and face each other across a gap.", "check_against_measurements": {"summary": "Barriers for holes were compared with 18 photoemission values from three groups, mostly of simple oxides on GaN. A change of insulator within one group's values was 0.63 eV off, against 1.03 eV for predicting no change, but among the metal oxides alone it was hardly better than predicting no change. Barriers for electrons failed the same check (1.6 eV off, no better than no change), and oxynitrides, the interface's own dipole and the other properties are unchecked.", "properties": {"barrier for holes": {"bar": "missed, with an error in a change of 0.63 eV, where 0.5 was allowed and predicting no change gives 1.03", "least_change_taken_as_resolved": "0.65 eV"}}, "failed": {"barrier for electrons": "an error in a change of 1.63 eV, against a bar of 0.50 and 1.60 for predicting no change"}}, "known_limit": "Against 12 measured cases on GaN and SiC, ten of this method's conduction edges were within about 0.8 eV, as often high as low. MgO's was about 3 eV too low, and that of an oxide of Al and Ti 1.5 eV too high. So a change in the barrier for electrons between insulators was no better than predicting none.", "caveats": ["By our own rule, a cell is partly crystallised if its cations' strongest Bragg peak is over half a perfect crystal's. Glassy ones have 0.15 to 0.4 of it, and some lie between.", "The hybrid's gaps of these glasses can miss those of real films by about 2 eV either way. Silica's is 9.9 eV against a measured 8.9 (Afanas'ev and Stesmans, 2000), and MgO's barriers on GaN are 2.3 eV for holes and 0.1 for electrons, against a measured 1.2 and 2.8 (Supardan and colleagues, 2019)."], "why_null": "On GaN, this method put the conduction edge about 3 eV too low for MgO, and 1.5 eV too high for an oxide of Al and Ti, so it gives no barrier for electrons for insulators like those.", "quench_ps": 13.8, "partly_crystallised": false, "strongest_bragg_peak_of_the_cations": 0.341, "barriers_ev": {"electrons": null, "holes": 1.526}, "r2scan_gap_at_one_k_point_ev": 3.073, "largest_force_left_ev_angstrom": 0.08, "structure_from_learned_potential": {"lattice_angstrom": [[9.228, 5.328, 0.0], [-9.228, 5.328, 0.0], [0.0, 0.0, 45.685]], "sites_fractional": [["Si", 0.0021, 0.5021, 0.5993], ["Si", 0.1714, 0.8373, 0.601], ["Si", 0.0016, 0.0041, 0.5996], ["Si", 0.1635, 0.3321, 0.6001], ["Si", 0.3346, 0.6683, 0.6002], ["Si", 0.3431, 0.1717, 0.5998], ["Si", 0.5046, 0.5055, 0.6018], ["Si", 0.6728, 0.8371, 0.5996], ["Si", 0.5046, 0.0046, 0.597], ["Si", 0.6759, 0.3415, 0.5992], ["Si", 0.8367, 0.676, 0.6021], ["Si", 0.8392, 0.1675, 0.5994], ["C", 0.1686, 0.6687, 0.5867], ["C", 0.3357, 0.0026, 0.5855], ["C", 0.1722, 0.1696, 0.5873], ["C", 0.3338, 0.5001, 0.5876], ["C", 0.5021, 0.8348, 0.5865], ["C", 0.5067, 0.3396, 0.5865], ["C", 0.6696, 0.6689, 0.5862], ["C", 0.8366, 0.0026, 0.5849], ["C", 0.6734, 0.1719, 0.5858], ["C", 0.8389, 0.5085, 0.587], ["C", 0.0041, 0.8378, 0.5873], ["C", 0.0014, 0.3361, 0.5854], ["Si", 0.1668, 0.6668, 0.5449], ["Si", 0.333, 0.0002, 0.5444], ["Si", 0.1678, 0.1671, 0.545], ["Si", 0.3334, 0.4998, 0.5453], ["Si", 0.5001, 0.8331, 0.5447], ["Si", 0.5012, 0.3348, 0.5449], ["Si", 0.6673, 0.6667, 0.5451], ["Si", 0.8337, 0.0001, 0.5443], ["Si", 0.6681, 0.1678, 0.5444], ["Si", 0.834, 0.5018, 0.5449], ["Si", 0.0002, 0.8339, 0.5453], ["Si", 0.0002, 0.3339, 0.5444], ["C", 0.1667, 0.5, 0.5311], ["C", 0.3333, 0.8333, 0.5311], ["C", 0.1667, 1.0, 0.5311], ["C", 0.3333, 0.3333, 0.5311], ["C", 0.5, 0.6667, 0.5311], ["C", 0.5, 0.1667, 0.5311], ["C", 0.6667, 0.5, 0.5311], ["C", 0.8333, 0.8333, 0.5311], ["C", 0.6667, 1.0, 0.5311], ["C", 0.8333, 0.3333, 0.5311], ["C", 0.0, 0.6667, 0.5311], ["C", 0.0, 0.1667, 0.5311], ["Si", 0.1667, 0.5, 0.4896], ["Si", 0.3333, 0.8333, 0.4896], ["Si", 0.1667, 1.0, 0.4896], ["Si", 0.3333, 0.3333, 0.4896], ["Si", 0.5, 0.6667, 0.4896], ["Si", 0.5, 0.1667, 0.4896], ["Si", 0.6667, 0.5, 0.4896], ["Si", 0.8333, 0.8333, 0.4896], ["Si", 0.6667, 1.0, 0.4896], ["Si", 0.8333, 0.3333, 0.4896], ["Si", 0.0, 0.6667, 0.4896], ["Si", 0.0, 0.1667, 0.4896], ["C", 0.1667, 0.6667, 0.4758], ["C", 0.3333, 0.0, 0.4758], ["C", 0.1667, 0.1667, 0.4758], ["C", 0.3333, 0.5, 0.4758], ["C", 0.5, 0.8333, 0.4758], ["C", 0.5, 0.3333, 0.4758], ["C", 0.6667, 0.6667, 0.4758], ["C", 0.8333, 0.0, 0.4758], ["C", 0.6667, 0.1667, 0.4758], ["C", 0.8333, 0.5, 0.4758], ["C", 0.0, 0.8333, 0.4758], ["C", 0.0, 0.3333, 0.4758], ["Si", 0.1667, 0.6667, 0.4345], ["Si", 0.3333, 0.0, 0.4345], ["Si", 0.1667, 0.1667, 0.4345], ["Si", 0.3333, 0.5, 0.4345], ["Si", 0.5, 0.8333, 0.4345], ["Si", 0.5, 0.3333, 0.4345], ["Si", 0.6667, 0.6667, 0.4345], ["Si", 0.8333, 0.0, 0.4345], ["Si", 0.6667, 0.1667, 0.4345], ["Si", 0.8333, 0.5, 0.4345], ["Si", 0.0, 0.8333, 0.4345], ["Si", 0.0, 0.3333, 0.4345], ["C", 1.0, 0.5, 0.4209], ["C", 0.1667, 0.8333, 0.4209], ["C", 0.0, 0.0, 0.4209], ["C", 0.1667, 0.3333, 0.4209], ["C", 0.3333, 0.6667, 0.4209], ["C", 0.3333, 0.1667, 0.4209], ["C", 0.5, 0.5, 0.4209], ["C", 0.6667, 0.8333, 0.4209], ["C", 0.5, 1.0, 0.4209], ["C", 0.6667, 0.3333, 0.4209], ["C", 0.8333, 0.6667, 0.4209], ["C", 0.8333, 0.1667, 0.4209], ["Si", 1.0, 0.5, 0.3794], ["Si", 0.1667, 0.8333, 0.3794], ["Si", 0.0, 0.0, 0.3794], ["Si", 0.1667, 0.3333, 0.3794], ["Si", 0.3333, 0.6667, 0.3794], ["Si", 0.3333, 0.1667, 0.3794], ["Si", 0.5, 0.5, 0.3794], ["Si", 0.6667, 0.8333, 0.3794], ["Si", 0.5, 1.0, 0.3794], ["Si", 0.6667, 0.3333, 0.3794], ["Si", 0.8333, 0.6667, 0.3794], ["Si", 0.8333, 0.1667, 0.3794], ["C", 0.1667, 0.6667, 0.3656], ["C", 0.3333, 0.0, 0.3656], ["C", 0.1667, 0.1667, 0.3656], ["C", 0.3333, 0.5, 0.3656], ["C", 0.5, 0.8333, 0.3656], ["C", 0.5, 0.3333, 0.3656], ["C", 0.6667, 0.6667, 0.3656], ["C", 0.8333, 0.0, 0.3656], ["C", 0.6667, 0.1667, 0.3656], ["C", 0.8333, 0.5, 0.3656], ["C", 0.0, 0.8333, 0.3656], ["C", 0.0, 0.3333, 0.3656], ["H", 0.1667, 0.6667, 0.3422], ["H", 0.3333, 0.0, 0.3422], ["H", 0.1667, 0.1667, 0.3422], ["H", 0.3333, 0.5, 0.3422], ["H", 0.5, 0.8333, 0.3422], ["H", 0.5, 0.3333, 0.3422], ["H", 0.6667, 0.6667, 0.3422], ["H", 0.8333, 0.0, 0.3422], ["H", 0.6667, 0.1667, 0.3422], ["H", 0.8333, 0.5, 0.3422], ["H", 0.0, 0.8333, 0.3422], ["H", 0.0, 0.3333, 0.3422], ["Si", 0.9937, 0.4938, 0.9998], ["Si", 0.1642, 0.8325, 0.9974], ["Si", 0.9877, 0.9992, 0.0003], ["Si", 0.1727, 0.3339, 0.9967], ["Si", 0.3276, 0.6605, 0.9999], ["Si", 0.3311, 0.1644, 0.0008], ["Si", 0.4988, 0.5009, 0.9998], ["Si", 0.6613, 0.8308, 0.0004], ["Si", 0.4973, 0.0031, 0.0013], ["Si", 0.6652, 0.3362, 0.0025], ["Si", 0.832, 0.6703, 0.9989], ["Si", 0.8268, 0.1676, 0.0002], ["C", 0.1624, 0.664, 0.013], ["C", 0.3302, 0.9983, 0.0139], ["C", 0.1618, 0.1648, 0.012], ["C", 0.3307, 0.4972, 0.0138], ["C", 0.4949, 0.8321, 0.0125], ["C", 0.4965, 0.333, 0.0142], ["C", 0.6649, 0.6677, 0.0138], ["C", 0.8249, 0.0001, 0.0143], ["C", 0.6646, 0.1678, 0.0152], ["C", 0.8322, 0.5032, 0.0139], ["C", 0.9984, 0.8367, 0.0128], ["C", 0.0009, 0.3291, 0.0121], ["Si", 0.1657, 0.6663, 0.0545], ["Si", 0.3325, 0.9994, 0.0552], ["Si", 0.1656, 0.1667, 0.0546], ["Si", 0.3321, 0.4989, 0.055], ["Si", 0.4989, 0.8328, 0.055], ["Si", 0.4994, 0.3335, 0.0554], ["Si", 0.6666, 0.6669, 0.0551], ["Si", 0.8319, 1.0, 0.0555], ["Si", 0.6666, 0.1668, 0.056], ["Si", 0.8336, 0.5014, 0.0551], ["Si", 1.0, 0.834, 0.0545], ["Si", 0.0011, 0.3326, 0.0545], ["C", 0.1667, 0.5, 0.0688], ["C", 0.3333, 0.8333, 0.0688], ["C", 0.1667, 1.0, 0.0688], ["C", 0.3333, 0.3333, 0.0688], ["C", 0.5, 0.6667, 0.0688], ["C", 0.5, 0.1667, 0.0688], ["C", 0.6667, 0.5, 0.0688], ["C", 0.8333, 0.8333, 0.0688], ["C", 0.6667, 1.0, 0.0688], ["C", 0.8333, 0.3333, 0.0688], ["C", 0.0, 0.6667, 0.0688], ["C", 0.0, 0.1667, 0.0688], ["Si", 0.1667, 0.5, 0.1102], ["Si", 0.3333, 0.8333, 0.1102], ["Si", 0.1667, 1.0, 0.1102], ["Si", 0.3333, 0.3333, 0.1102], ["Si", 0.5, 0.6667, 0.1102], ["Si", 0.5, 0.1667, 0.1102], ["Si", 0.6667, 0.5, 0.1102], ["Si", 0.8333, 0.8333, 0.1102], ["Si", 0.6667, 1.0, 0.1102], ["Si", 0.8333, 0.3333, 0.1102], ["Si", 0.0, 0.6667, 0.1102], ["Si", 0.0, 0.1667, 0.1102], ["C", 0.1667, 0.6667, 0.124], ["C", 0.3333, 0.0, 0.124], ["C", 0.1667, 0.1667, 0.124], ["C", 0.3333, 0.5, 0.124], ["C", 0.5, 0.8333, 0.124], ["C", 0.5, 0.3333, 0.124], ["C", 0.6667, 0.6667, 0.124], ["C", 0.8333, 0.0, 0.124], ["C", 0.6667, 0.1667, 0.124], ["C", 0.8333, 0.5, 0.124], ["C", 0.0, 0.8333, 0.124], ["C", 0.0, 0.3333, 0.124], ["Si", 0.1667, 0.6667, 0.1654], ["Si", 0.3333, 0.0, 0.1654], ["Si", 0.1667, 0.1667, 0.1654], ["Si", 0.3333, 0.5, 0.1654], ["Si", 0.5, 0.8333, 0.1654], ["Si", 0.5, 0.3333, 0.1654], ["Si", 0.6667, 0.6667, 0.1654], ["Si", 0.8333, 0.0, 0.1654], ["Si", 0.6667, 0.1667, 0.1654], ["Si", 0.8333, 0.5, 0.1654], ["Si", 0.0, 0.8333, 0.1654], ["Si", 0.0, 0.3333, 0.1654], ["C", 1.0, 0.5, 0.179], ["C", 0.1667, 0.8333, 0.179], ["C", 0.0, 0.0, 0.179], ["C", 0.1667, 0.3333, 0.179], ["C", 0.3333, 0.6667, 0.179], ["C", 0.3333, 0.1667, 0.179], ["C", 0.5, 0.5, 0.179], ["C", 0.6667, 0.8333, 0.179], ["C", 0.5, 1.0, 0.179], ["C", 0.6667, 0.3333, 0.179], ["C", 0.8333, 0.6667, 0.179], ["C", 0.8333, 0.1667, 0.179], ["Si", 1.0, 0.5, 0.2205], ["Si", 0.1667, 0.8333, 0.2205], ["Si", 0.0, 0.0, 0.2205], ["Si", 0.1667, 0.3333, 0.2205], ["Si", 0.3333, 0.6667, 0.2205], ["Si", 0.3333, 0.1667, 0.2205], ["Si", 0.5, 0.5, 0.2205], ["Si", 0.6667, 0.8333, 0.2205], ["Si", 0.5, 1.0, 0.2205], ["Si", 0.6667, 0.3333, 0.2205], ["Si", 0.8333, 0.6667, 0.2205], ["Si", 0.8333, 0.1667, 0.2205], ["C", 0.1667, 0.6667, 0.2343], ["C", 0.3333, 0.0, 0.2343], ["C", 0.1667, 0.1667, 0.2343], ["C", 0.3333, 0.5, 0.2343], ["C", 0.5, 0.8333, 0.2343], ["C", 0.5, 0.3333, 0.2343], ["C", 0.6667, 0.6667, 0.2343], ["C", 0.8333, 0.0, 0.2343], ["C", 0.6667, 0.1667, 0.2343], ["C", 0.8333, 0.5, 0.2343], ["C", 0.0, 0.8333, 0.2343], ["C", 0.0, 0.3333, 0.2343], ["H", 0.1667, 0.6667, 0.2577], ["H", 0.3333, 0.0, 0.2577], ["H", 0.1667, 0.1667, 0.2577], ["H", 0.3333, 0.5, 0.2577], ["H", 0.5, 0.8333, 0.2577], ["H", 0.5, 0.3333, 0.2577], ["H", 0.6667, 0.6667, 0.2577], ["H", 0.8333, 0.0, 0.2577], ["H", 0.6667, 0.1667, 0.2577], ["H", 0.8333, 0.5, 0.2577], ["H", 0.0, 0.8333, 0.2577], ["H", 0.0, 0.3333, 0.2577], ["Si", 0.5611, 0.325, 0.9031], ["Si", 0.9834, 0.1453, 0.6559], ["N", 0.6802, 0.374, 0.8111], ["O", 0.6428, 0.678, 0.6906], ["O", 0.9307, 0.5927, 0.7911], ["O", 0.8559, 0.041, 0.6818], ["Mg", 0.6818, 0.0669, 0.6846], ["O", 0.2832, 0.5776, 0.6958], ["N", 0.8195, 0.5737, 0.8589], ["O", 0.671, 0.843, 0.9632], ["Mg", 0.7824, 0.0274, 0.8027], ["N", 0.5748, 0.7758, 0.8675], ["N", 0.7658, 0.3649, 0.7515], ["O", 0.8739, 0.3123, 0.6822], ["O", 0.155, 0.5132, 0.9225], ["O", 0.9738, 0.6024, 0.9069], ["O", 0.3321, 0.6664, 0.6366], ["Si", 0.2965, 0.5191, 0.9388], ["Si", 0.539, 0.6812, 0.835], ["Mg", 0.989, 0.6398, 0.8316], ["N", 0.2596, 0.7157, 0.8045], ["N", 0.5872, 0.8102, 0.8089], ["O", 0.5096, 0.5179, 0.6375], ["Si", 0.4659, 0.2073, 0.7084], ["Mg", 0.6518, 0.6298, 0.9391], ["O", 0.0759, 0.5665, 0.7327], ["N", 0.4137, 0.5651, 0.9095], ["Mg", 0.8619, 0.0357, 0.7308], ["O", 0.1443, 0.8339, 0.8458], ["Mg", 0.3473, 0.9288, 0.9342], ["O", 0.2021, 0.7781, 0.693], ["Mg", 0.0056, 0.8623, 0.9421], ["O", 0.1655, 0.8795, 0.7644], ["N", 0.2815, 0.699, 0.8697], ["Mg", 0.6538, 0.522, 0.6671], ["Si", 0.117, 0.0651, 0.7009], ["O", 0.1341, 0.0339, 0.8083], ["O", 0.6694, 0.126, 0.7832], ["O", 0.7893, 0.0006, 0.9133], ["O", 0.3298, 0.1641, 0.9649], ["Mg", 0.0469, 0.9765, 0.769], ["Si", 0.8375, 0.6107, 0.8947], ["Si", 0.7982, 0.9959, 0.9481], ["O", 0.8563, 0.1666, 0.6352], ["O", 0.3255, 0.643, 0.9641], ["O", 0.8542, 0.7667, 0.9066], ["Mg", 0.5188, 0.6997, 0.6576], ["O", 0.1228, 0.1896, 0.6792], ["Mg", 0.1886, 0.4883, 0.6589], ["Mg", 0.7857, 0.8729, 0.8815], ["Mg", 0.8221, 0.8486, 0.6656], ["N", 0.7082, 0.1379, 0.8397], ["O", 0.8426, 0.9403, 0.7703], ["Mg", 0.9299, 0.2817, 0.8453], ["O", 0.2184, 0.1817, 0.8571], ["O", 0.9459, 0.9986, 0.9638], ["Si", 0.6466, 0.1809, 0.9496], ["N", 0.607, 0.1999, 0.9148], ["Mg", 0.2983, 0.939, 0.7319], ["O", 0.7192, 0.099, 0.7288], ["Mg", 0.1118, 0.6738, 0.7703], ["Mg", 0.0888, 0.6385, 0.942], ["Mg", 0.8882, 0.4372, 0.7163], ["Mg", 0.0286, 0.7485, 0.6672], ["Si", 0.6281, 0.1904, 0.8136], ["O", 0.3967, 0.2945, 0.9154], ["O", 0.4136, 0.9912, 0.863], ["Mg", 0.0649, 0.5101, 0.8854], ["O", 0.6058, 0.5746, 0.8284], ["Si", 0.2605, 0.8505, 0.8712], ["O", 0.5299, 0.6747, 0.7501], ["Mg", 0.4239, 0.7372, 0.7769], ["Si", 0.7689, 0.475, 0.7789], ["Si", 0.6661, 0.1853, 0.7498], ["Si", 0.261, 0.2204, 0.94], ["Mg", 0.7231, 0.1429, 0.8875], ["O", 0.0686, 0.4941, 0.8408], ["N", 0.7985, 0.1534, 0.9601], ["O", 0.5077, 0.0246, 0.6332], ["O", 0.016, 0.9024, 0.688], ["Si", 0.8463, 0.4077, 0.6586], ["O", 0.9303, 0.2976, 0.8897], ["O", 0.0611, 0.0813, 0.7327], ["O", 0.8528, 0.5355, 0.6804], ["N", 0.2035, 0.3392, 0.956], ["Si", 0.5218, 0.1751, 0.6485], ["O", 0.3802, 0.1796, 0.6355], ["Mg", 0.6885, 0.7399, 0.7787], ["O", 0.5268, 0.3781, 0.7059], ["O", 0.2855, 0.0984, 0.7081], ["Si", 0.221, 0.6647, 0.7141], ["O", 0.6834, 0.4939, 0.9128], ["O", 0.6659, 0.3219, 0.9669], ["O", 0.7045, 0.5727, 0.7654], ["O", 0.4498, 0.0971, 0.8117], ["O", 0.5199, 0.8611, 0.6813], ["O", 0.9786, 0.468, 0.9649], ["O", 0.4492, 0.8455, 0.9143], ["O", 0.8323, 0.6865, 0.9635], ["Si", 0.6613, 0.4643, 0.8419], ["Si", 0.0726, 0.0906, 0.8343], ["Mg", 0.1118, 0.9998, 0.8856], ["O", 0.1309, 0.0879, 0.9229], ["Mg", 0.3564, 0.8572, 0.6608], ["N", 0.529, 0.1405, 0.6831], ["O", 0.3569, 0.5497, 0.8361], ["O", 0.6805, 0.8385, 0.6346], ["O", 0.9891, 0.1701, 0.8212], ["O", 0.8418, 0.6888, 0.6381], ["Mg", 0.5016, 0.7448, 0.7141], ["Mg", 0.2481, 0.9229, 0.8052], ["Mg", 0.5959, 0.5553, 0.7292], ["O", 0.4946, 0.1391, 0.7398], ["Si", 0.2424, 0.6163, 0.8344], ["O", 0.1824, 0.836, 0.6364], ["O", 0.1299, 0.3151, 0.6359], ["O", 0.3438, 0.7745, 0.7382], ["N", 0.1653, 0.8331, 0.9607], ["N", 0.6819, 0.3345, 0.6382], ["Mg", 0.3886, 0.1528, 0.8474], ["O", 0.9897, 0.0161, 0.6354], ["O", 0.4985, 0.508, 0.9649], ["Si", 0.4338, 0.721, 0.8926], ["O", 0.207, 0.8946, 0.9008], ["Mg", 0.5327, 0.9269, 0.8408], ["N", 0.5321, 0.3432, 0.8662], ["Mg", 0.9844, 0.3257, 0.9345], ["Mg", 0.364, 0.3933, 0.8769], ["O", 0.5098, 0.0313, 0.9648], ["O", 0.9932, 0.4923, 0.6367], ["O", 0.9592, 0.9688, 0.8576]]}, "structure_after_r2scan": {"lattice_angstrom": [[9.228, 5.328, 0.0], [-9.228, 5.328, 0.0], [0.0, 0.0, 45.685]], "sites_fractional": [["Si", 0.0021, 0.5029, 0.5983], ["Si", 0.1713, 0.8361, 0.6008], ["Si", 0.0009, 0.0025, 0.5997], ["Si", 0.163, 0.3306, 0.6005], ["Si", 0.3322, 0.6645, 0.6005], ["Si", 0.3442, 0.1702, 0.6003], ["Si", 0.5045, 0.5031, 0.6016], ["Si", 0.6714, 0.8348, 0.5999], ["Si", 0.504, 0.002, 0.5975], ["Si", 0.6767, 0.339, 0.5991], ["Si", 0.8363, 0.6739, 0.602], ["Si", 0.8382, 0.1658, 0.5995], ["C", 0.1689, 0.6682, 0.5862], ["C", 0.3361, 0.0015, 0.5856], ["C", 0.1725, 0.1682, 0.5877], ["C", 0.3335, 0.498, 0.5876], ["C", 0.5009, 0.8325, 0.5867], ["C", 0.507, 0.3378, 0.5866], ["C", 0.6693, 0.6677, 0.5862], ["C", 0.8358, 0.001, 0.5851], ["C", 0.6723, 0.1692, 0.5858], ["C", 0.8378, 0.5068, 0.5864], ["C", 0.0038, 0.8367, 0.5873], ["C", 0.001, 0.3352, 0.5855], ["Si", 0.1671, 0.6669, 0.5448], ["Si", 0.333, 0.0, 0.5446], ["Si", 0.1681, 0.1669, 0.5453], ["Si", 0.3331, 0.4993, 0.5455], ["Si", 0.4998, 0.8326, 0.545], ["Si", 0.5014, 0.3345, 0.5451], ["Si", 0.6674, 0.6666, 0.5452], ["Si", 0.8334, 0.9998, 0.5445], ["Si", 0.668, 0.1671, 0.5445], ["Si", 0.8336, 0.5015, 0.5448], ["Si", 0.0002, 0.8337, 0.5454], ["Si", 0.0001, 0.3336, 0.5445], ["C", 0.1667, 0.5, 0.5311], ["C", 0.3333, 0.8333, 0.5311], ["C", 0.1667, 1.0, 0.5311], ["C", 0.3333, 0.3333, 0.5311], ["C", 0.5, 0.6667, 0.5311], ["C", 0.5, 0.1667, 0.5311], ["C", 0.6667, 0.5, 0.5311], ["C", 0.8333, 0.8333, 0.5311], ["C", 0.6667, 1.0, 0.5311], ["C", 0.8333, 0.3333, 0.5311], ["C", 0.0, 0.6667, 0.5311], ["C", 0.0, 0.1667, 0.5311], ["Si", 0.1667, 0.5, 0.4896], ["Si", 0.3333, 0.8333, 0.4896], ["Si", 0.1667, 1.0, 0.4896], ["Si", 0.3333, 0.3333, 0.4896], ["Si", 0.5, 0.6667, 0.4896], ["Si", 0.5, 0.1667, 0.4896], ["Si", 0.6667, 0.5, 0.4896], ["Si", 0.8333, 0.8333, 0.4896], ["Si", 0.6667, 1.0, 0.4896], ["Si", 0.8333, 0.3333, 0.4896], ["Si", 0.0, 0.6667, 0.4896], ["Si", 0.0, 0.1667, 0.4896], ["C", 0.1667, 0.6667, 0.4758], ["C", 0.3333, 0.0, 0.4758], ["C", 0.1667, 0.1667, 0.4758], ["C", 0.3333, 0.5, 0.4758], ["C", 0.5, 0.8333, 0.4758], ["C", 0.5, 0.3333, 0.4758], ["C", 0.6667, 0.6667, 0.4758], ["C", 0.8333, 0.0, 0.4758], ["C", 0.6667, 0.1667, 0.4758], ["C", 0.8333, 0.5, 0.4758], ["C", 0.0, 0.8333, 0.4758], ["C", 0.0, 0.3333, 0.4758], ["Si", 0.1667, 0.6667, 0.4345], ["Si", 0.3333, 0.0, 0.4345], ["Si", 0.1667, 0.1667, 0.4345], ["Si", 0.3333, 0.5, 0.4345], ["Si", 0.5, 0.8333, 0.4345], ["Si", 0.5, 0.3333, 0.4345], ["Si", 0.6667, 0.6667, 0.4345], ["Si", 0.8333, 0.0, 0.4345], ["Si", 0.6667, 0.1667, 0.4345], ["Si", 0.8333, 0.5, 0.4345], ["Si", 0.0, 0.8333, 0.4345], ["Si", 0.0, 0.3333, 0.4345], ["C", 1.0, 0.5, 0.4209], ["C", 0.1667, 0.8333, 0.4209], ["C", 0.0, 0.0, 0.4209], ["C", 0.1667, 0.3333, 0.4209], ["C", 0.3333, 0.6667, 0.4209], ["C", 0.3333, 0.1667, 0.4209], ["C", 0.5, 0.5, 0.4209], ["C", 0.6667, 0.8333, 0.4209], ["C", 0.5, 1.0, 0.4209], ["C", 0.6667, 0.3333, 0.4209], ["C", 0.8333, 0.6667, 0.4209], ["C", 0.8333, 0.1667, 0.4209], ["Si", 1.0, 0.5, 0.3794], ["Si", 0.1667, 0.8333, 0.3794], ["Si", 0.0, 0.0, 0.3794], ["Si", 0.1667, 0.3333, 0.3794], ["Si", 0.3333, 0.6667, 0.3794], ["Si", 0.3333, 0.1667, 0.3794], ["Si", 0.5, 0.5, 0.3794], ["Si", 0.6667, 0.8333, 0.3794], ["Si", 0.5, 1.0, 0.3794], ["Si", 0.6667, 0.3333, 0.3794], ["Si", 0.8333, 0.6667, 0.3794], ["Si", 0.8333, 0.1667, 0.3794], ["C", 0.1667, 0.6667, 0.3656], ["C", 0.3333, 0.0, 0.3656], ["C", 0.1667, 0.1667, 0.3656], ["C", 0.3333, 0.5, 0.3656], ["C", 0.5, 0.8333, 0.3656], ["C", 0.5, 0.3333, 0.3656], ["C", 0.6667, 0.6667, 0.3656], ["C", 0.8333, 0.0, 0.3656], ["C", 0.6667, 0.1667, 0.3656], ["C", 0.8333, 0.5, 0.3656], ["C", 0.0, 0.8333, 0.3656], ["C", 0.0, 0.3333, 0.3656], ["H", 0.1667, 0.6667, 0.3422], ["H", 0.3333, 0.0, 0.3422], ["H", 0.1667, 0.1667, 0.3422], ["H", 0.3333, 0.5, 0.3422], ["H", 0.5, 0.8333, 0.3422], ["H", 0.5, 0.3333, 0.3422], ["H", 0.6667, 0.6667, 0.3422], ["H", 0.8333, 0.0, 0.3422], ["H", 0.6667, 0.1667, 0.3422], ["H", 0.8333, 0.5, 0.3422], ["H", 0.0, 0.8333, 0.3422], ["H", 0.0, 0.3333, 0.3422], ["Si", 0.9945, 0.4924, 0.9994], ["Si", 0.1644, 0.8303, 0.9972], ["Si", 0.9878, 0.9964, 0.0003], ["Si", 0.1727, 0.3307, 0.9971], ["Si", 0.3263, 0.6589, 0.0001], ["Si", 0.3308, 0.1616, 0.0009], ["Si", 0.4965, 0.5012, 0.9997], ["Si", 0.6611, 0.8295, 0.0005], ["Si", 0.4968, 0.0008, 0.0015], ["Si", 0.6647, 0.3337, 0.0021], ["Si", 0.83, 0.667, 0.9988], ["Si", 0.8271, 0.1658, 0.0004], ["C", 0.162, 0.6624, 0.0132], ["C", 0.3302, 0.9968, 0.014], ["C", 0.1617, 0.1619, 0.0123], ["C", 0.3296, 0.496, 0.0141], ["C", 0.4944, 0.8302, 0.0126], ["C", 0.4963, 0.3328, 0.0135], ["C", 0.6637, 0.6656, 0.0138], ["C", 0.8254, 0.9986, 0.0143], ["C", 0.6642, 0.166, 0.0152], ["C", 0.8317, 0.5006, 0.0136], ["C", 0.9974, 0.8337, 0.0126], ["C", 0.0007, 0.3276, 0.0122], ["Si", 0.1656, 0.6659, 0.0545], ["Si", 0.3323, 0.999, 0.0551], ["Si", 0.1654, 0.166, 0.0546], ["Si", 0.3318, 0.4986, 0.055], ["Si", 0.4987, 0.8324, 0.0549], ["Si", 0.4994, 0.3336, 0.055], ["Si", 0.6663, 0.6665, 0.055], ["Si", 0.8319, 0.9998, 0.0555], ["Si", 0.6666, 0.1665, 0.0558], ["Si", 0.8336, 0.501, 0.0549], ["Si", 0.9999, 0.8334, 0.0544], ["Si", 0.001, 0.3322, 0.0544], ["C", 0.1667, 0.5, 0.0688], ["C", 0.3333, 0.8333, 0.0688], ["C", 0.1667, 1.0, 0.0688], ["C", 0.3333, 0.3333, 0.0688], ["C", 0.5, 0.6667, 0.0688], ["C", 0.5, 0.1667, 0.0688], ["C", 0.6667, 0.5, 0.0688], ["C", 0.8333, 0.8333, 0.0688], ["C", 0.6667, 1.0, 0.0688], ["C", 0.8333, 0.3333, 0.0688], ["C", 0.0, 0.6667, 0.0688], ["C", 0.0, 0.1667, 0.0688], ["Si", 0.1667, 0.5, 0.1102], ["Si", 0.3333, 0.8333, 0.1102], ["Si", 0.1667, 1.0, 0.1102], ["Si", 0.3333, 0.3333, 0.1102], ["Si", 0.5, 0.6667, 0.1102], ["Si", 0.5, 0.1667, 0.1102], ["Si", 0.6667, 0.5, 0.1102], ["Si", 0.8333, 0.8333, 0.1102], ["Si", 0.6667, 1.0, 0.1102], ["Si", 0.8333, 0.3333, 0.1102], ["Si", 0.0, 0.6667, 0.1102], ["Si", 0.0, 0.1667, 0.1102], ["C", 0.1667, 0.6667, 0.124], ["C", 0.3333, 0.0, 0.124], ["C", 0.1667, 0.1667, 0.124], ["C", 0.3333, 0.5, 0.124], ["C", 0.5, 0.8333, 0.124], ["C", 0.5, 0.3333, 0.124], ["C", 0.6667, 0.6667, 0.124], ["C", 0.8333, 0.0, 0.124], ["C", 0.6667, 0.1667, 0.124], ["C", 0.8333, 0.5, 0.124], ["C", 0.0, 0.8333, 0.124], ["C", 0.0, 0.3333, 0.124], ["Si", 0.1667, 0.6667, 0.1654], ["Si", 0.3333, 0.0, 0.1654], ["Si", 0.1667, 0.1667, 0.1654], ["Si", 0.3333, 0.5, 0.1654], ["Si", 0.5, 0.8333, 0.1654], ["Si", 0.5, 0.3333, 0.1654], ["Si", 0.6667, 0.6667, 0.1654], ["Si", 0.8333, 0.0, 0.1654], ["Si", 0.6667, 0.1667, 0.1654], ["Si", 0.8333, 0.5, 0.1654], ["Si", 0.0, 0.8333, 0.1654], ["Si", 0.0, 0.3333, 0.1654], ["C", 1.0, 0.5, 0.179], ["C", 0.1667, 0.8333, 0.179], ["C", 0.0, 0.0, 0.179], ["C", 0.1667, 0.3333, 0.179], ["C", 0.3333, 0.6667, 0.179], ["C", 0.3333, 0.1667, 0.179], ["C", 0.5, 0.5, 0.179], ["C", 0.6667, 0.8333, 0.179], ["C", 0.5, 1.0, 0.179], ["C", 0.6667, 0.3333, 0.179], ["C", 0.8333, 0.6667, 0.179], ["C", 0.8333, 0.1667, 0.179], ["Si", 1.0, 0.5, 0.2205], ["Si", 0.1667, 0.8333, 0.2205], ["Si", 0.0, 0.0, 0.2205], ["Si", 0.1667, 0.3333, 0.2205], ["Si", 0.3333, 0.6667, 0.2205], ["Si", 0.3333, 0.1667, 0.2205], ["Si", 0.5, 0.5, 0.2205], ["Si", 0.6667, 0.8333, 0.2205], ["Si", 0.5, 1.0, 0.2205], ["Si", 0.6667, 0.3333, 0.2205], ["Si", 0.8333, 0.6667, 0.2205], ["Si", 0.8333, 0.1667, 0.2205], ["C", 0.1667, 0.6667, 0.2343], ["C", 0.3333, 0.0, 0.2343], ["C", 0.1667, 0.1667, 0.2343], ["C", 0.3333, 0.5, 0.2343], ["C", 0.5, 0.8333, 0.2343], ["C", 0.5, 0.3333, 0.2343], ["C", 0.6667, 0.6667, 0.2343], ["C", 0.8333, 0.0, 0.2343], ["C", 0.6667, 0.1667, 0.2343], ["C", 0.8333, 0.5, 0.2343], ["C", 0.0, 0.8333, 0.2343], ["C", 0.0, 0.3333, 0.2343], ["H", 0.1667, 0.6667, 0.2577], ["H", 0.3333, 0.0, 0.2577], ["H", 0.1667, 0.1667, 0.2577], ["H", 0.3333, 0.5, 0.2577], ["H", 0.5, 0.8333, 0.2577], ["H", 0.5, 0.3333, 0.2577], ["H", 0.6667, 0.6667, 0.2577], ["H", 0.8333, 0.0, 0.2577], ["H", 0.6667, 0.1667, 0.2577], ["H", 0.8333, 0.5, 0.2577], ["H", 0.0, 0.8333, 0.2577], ["H", 0.0, 0.3333, 0.2577], ["Si", 0.5609, 0.3162, 0.9034], ["Si", 0.9823, 0.1435, 0.6559], ["N", 0.6811, 0.3678, 0.8112], ["O", 0.641, 0.6708, 0.6904], ["O", 0.9346, 0.5817, 0.7917], ["O", 0.8537, 0.0387, 0.6818], ["Mg", 0.669, 0.0442, 0.6848], ["O", 0.2839, 0.5682, 0.6965], ["N", 0.8269, 0.5529, 0.8605], ["O", 0.671, 0.8426, 0.9636], ["Mg", 0.7853, 0.0222, 0.8027], ["N", 0.5787, 0.7765, 0.868], ["N", 0.7666, 0.3604, 0.7513], ["O", 0.9308, 0.3451, 0.68], ["O", 0.1673, 0.4996, 0.9218], ["O", 0.9833, 0.598, 0.9091], ["O", 0.3245, 0.657, 0.6368], ["Si", 0.3111, 0.5138, 0.9402], ["Si", 0.5476, 0.6787, 0.8359], ["Mg", 0.992, 0.6254, 0.8322], ["N", 0.2651, 0.7061, 0.8049], ["N", 0.5934, 0.8034, 0.8091], ["O", 0.5105, 0.5124, 0.6372], ["Si", 0.4678, 0.2011, 0.7085], ["Mg", 0.6477, 0.6227, 0.9376], ["O", 0.0799, 0.5595, 0.7339], ["N", 0.4297, 0.5677, 0.9105], ["Mg", 0.8683, 0.0363, 0.7306], ["O", 0.1438, 0.8203, 0.8457], ["Mg", 0.3509, 0.9346, 0.9338], ["O", 0.1963, 0.7629, 0.6926], ["Mg", 0.0018, 0.8457, 0.9421], ["O", 0.1665, 0.8715, 0.765], ["N", 0.284, 0.6914, 0.8704], ["Mg", 0.6532, 0.5165, 0.6668], ["Si", 0.1191, 0.0585, 0.7004], ["O", 0.1357, 0.0273, 0.8089], ["O", 0.6709, 0.1198, 0.7829], ["O", 0.7909, 0.9928, 0.9137], ["O", 0.3296, 0.1566, 0.965], ["Mg", 0.0517, 0.9727, 0.7692], ["Si", 0.8438, 0.5983, 0.896], ["Si", 0.8006, 0.9926, 0.9485], ["O", 0.8538, 0.1645, 0.6355], ["O", 0.3162, 0.6364, 0.9642], ["O", 0.854, 0.7539, 0.9063], ["Mg", 0.5112, 0.6865, 0.6572], ["O", 0.1217, 0.1827, 0.6792], ["Mg", 0.1632, 0.4743, 0.6616], ["Mg", 0.7891, 0.8655, 0.8821], ["Mg", 0.8196, 0.8441, 0.6651], ["N", 0.7092, 0.1318, 0.8396], ["O", 0.8475, 0.9388, 0.7699], ["Mg", 0.93, 0.2746, 0.8458], ["O", 0.2201, 0.1788, 0.8571], ["O", 0.9468, 0.9933, 0.9639], ["Si", 0.6478, 0.1757, 0.9497], ["N", 0.602, 0.1878, 0.915], ["Mg", 0.2998, 0.9318, 0.7328], ["O", 0.725, 0.0999, 0.728], ["Mg", 0.116, 0.666, 0.7711], ["Mg", 0.1171, 0.6375, 0.9424], ["Mg", 0.8953, 0.4334, 0.7165], ["Mg", 0.0273, 0.7433, 0.6666], ["Si", 0.6292, 0.1838, 0.8134], ["O", 0.3983, 0.2903, 0.9159], ["O", 0.4134, 0.9825, 0.8622], ["Mg", 0.0693, 0.5027, 0.886], ["O", 0.6192, 0.5748, 0.8315], ["Si", 0.2614, 0.8425, 0.8712], ["O", 0.5328, 0.6675, 0.7501], ["Mg", 0.4284, 0.7303, 0.7771], ["Si", 0.7721, 0.4694, 0.7793], ["Si", 0.6681, 0.181, 0.7497], ["Si", 0.2607, 0.2141, 0.9403], ["Mg", 0.7224, 0.1347, 0.8876], ["O", 0.076, 0.4841, 0.8414], ["N", 0.7997, 0.1497, 0.9603], ["O", 0.5083, 0.0199, 0.6338], ["O", 0.0143, 0.8959, 0.6877], ["Si", 0.8553, 0.4101, 0.6581], ["O", 0.9277, 0.2913, 0.8903], ["O", 0.0666, 0.0756, 0.7325], ["O", 0.8458, 0.5246, 0.6811], ["N", 0.2079, 0.3328, 0.9571], ["Si", 0.5276, 0.1731, 0.6488], ["O", 0.3862, 0.1781, 0.6358], ["Mg", 0.6942, 0.7385, 0.7781], ["O", 0.5221, 0.3703, 0.7067], ["O", 0.2874, 0.0874, 0.707], ["Si", 0.2223, 0.6567, 0.7146], ["O", 0.6868, 0.4827, 0.9137], ["O", 0.667, 0.3177, 0.9666], ["O", 0.7118, 0.5713, 0.7661], ["O", 0.4512, 0.0916, 0.8113], ["O", 0.5105, 0.8468, 0.6815], ["O", 0.9867, 0.4682, 0.9646], ["O", 0.4458, 0.8393, 0.9151], ["O", 0.8253, 0.68, 0.9635], ["Si", 0.6674, 0.4558, 0.843], ["Si", 0.0747, 0.0859, 0.8346], ["Mg", 0.1153, 0.9979, 0.8859], ["O", 0.1312, 0.0835, 0.923], ["Mg", 0.3491, 0.8421, 0.6598], ["N", 0.5421, 0.1446, 0.6835], ["O", 0.3659, 0.5443, 0.8377], ["O", 0.6751, 0.8323, 0.635], ["O", 0.9904, 0.1641, 0.8214], ["O", 0.8414, 0.6845, 0.6381], ["Mg", 0.4985, 0.7282, 0.7136], ["Mg", 0.2495, 0.9144, 0.8058], ["Mg", 0.5999, 0.5472, 0.7298], ["O", 0.4951, 0.1309, 0.7399], ["Si", 0.2485, 0.6084, 0.835], ["O", 0.1821, 0.8343, 0.6362], ["O", 0.1271, 0.3116, 0.6362], ["O", 0.3464, 0.7693, 0.7382], ["N", 0.1679, 0.8292, 0.9606], ["N", 0.6884, 0.3308, 0.6381], ["Mg", 0.3897, 0.1467, 0.8471], ["O", 0.9867, 0.013, 0.6355], ["O", 0.4892, 0.5155, 0.9645], ["Si", 0.4381, 0.7186, 0.8934], ["O", 0.2102, 0.8922, 0.9003], ["Mg", 0.5358, 0.9208, 0.8407], ["N", 0.5336, 0.3353, 0.8667], ["Mg", 0.9878, 0.3234, 0.9346], ["Mg", 0.3721, 0.3952, 0.8765], ["O", 0.5107, 0.0281, 0.9651], ["O", 0.9947, 0.5026, 0.6353], ["O", 0.9617, 0.9638, 0.8579]]}, "definitions": "The barrier for holes is the channel's valence edge less the insulator's, and that for electrons is the insulator's conduction edge less the channel's. By our own rule, the glass's valence edge passes over one filled level for every 20 anions, which in oxides usually puts it 0.2 to 0.7 eV under the highest, and with nitrogen can put it further. Its conduction edge passes over up to as many empty levels that are spread over fewer than ten atoms.", "run_times": ["r²SCAN and HSE06 on the channel's crystal (8 atoms): 8 s on 16 vCPUs (Intel Xeon).", "melt, quench and vibrations of the glass with PET-MAD, 6 runs (125 atoms): 2,626 to 3,524 s each on 4 vCPUs (AMD EPYC).", "r²SCAN relaxation of the glass in the DFT code, 6 runs (125 atoms): 134 to 455 s each on 16 vCPUs (AMD EPYC, Intel Xeon).", "levels of the glass in the DFT code, once with HSE06 and twice with dielectric-dependent PBE0, 6 runs (125 atoms): 234 to 472 s each on 16 vCPUs (AMD EPYC, Intel Xeon).", "melt and quench of the insulator on the channel with PET-MAD, 10 runs (299 atoms): 787 to 2,146 s each on 16 vCPUs (AMD EPYC, Intel Xeon).", "r²SCAN relaxation of the stack in the DFT code, 10 runs (395 atoms): 208 to 486 s each on 16 vCPUs (Intel Xeon)."]}